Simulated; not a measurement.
{"formula": "Ag6MnGeS8", "space_group": "F-43m", "property": "magnetic ground state among collinear orders", "method": {"name": "r²SCAN", "program": "dft", "known_error": "On metals of V to Ni other than oxides and halides in our tests, it told rightly whether a magnet has a net moment or is an antiferromagnet in 82 of 96, made strong magnets' net moments 14% too large on average, and gave moments to 13 of 22 that have no magnetic order. Its competing phases and elements may have used one too. Put on one zero, their energies agreed within 0.13 meV per atom in nine of ten, but about one magnetic run in fifty ended in another state."}, "notes": ["The moments are spins alone, and a site's is that within a sphere whose radius is about 0.4 of its atom's shortest bond.", "A label such as S1 counts that element's sites, in the structure's order.", "The polarisation is averaged over about 0.1 eV.", "Moments that are too large can reverse the polarisation's sign, as they do in iron.", "In our tests r²SCAN made most magnetic metals' net moments too large, a few by over half. A weak moment can be several times too large, and even a large one may not be real.", "Without a U, r²SCAN can turn an insulating sulfide or selenide with moments into a metal, as r²SCAN did GaV₄S₈ in our tests, though most such metals had no gap in HSE06 either."], "caution": "Some of these results are doubtful; see the notes after them.", "values": {"magnetic_order": "ferromagnetic", "kind_of_order_is_decided_in_this_method": true, "net_moment_μB_per_formula_unit": 1.5, "magnetisation_T": 0.049, "site_moments_μB": {"Ag": -0.07, "Mn": 2.61, "S1": -0.11, "S2": -0.07}, "spin_polarisation_at_fermi_level_percent": 50, "list_of_orders": [{"order": "parallel spins", "energy_meV_per_magnetic_atom": 0}, {"order": "spins opposed in 1/4 of the Mn–Mn pairs at 7.93 Å", "energy_meV_per_magnetic_atom": 22}, {"order": "spins opposed in half of the Mn–Mn pairs at 7.93 Å", "energy_meV_per_magnetic_atom": 37}, {"order": "spins opposed in 2/3 of the Mn–Mn pairs at 7.93 Å", "energy_meV_per_magnetic_atom": 60}]}, "structure": {"cell": {"a": 11.213}, "sites": [["Ag", "24f", 0.2439, 0, 0], ["Mn", "4c", 0.25, 0.25, 0.25], ["Ge", "4d", 0.75, 0.75, 0.75], ["S", "16e", 0.1386, 0.1386, 0.1386], ["S", "16e", 0.6352, 0.6352, 0.6352]], "relaxed_in": "r²SCAN", "starting_structure": "a calculated one, made by putting other elements into a structure from the Materials Project or the Crystallography Open Database and relaxing it with the learned potential PET-OMat"}, "ground_state": {"method": "r²SCAN", "program": "dft", "energy_above_hull_meV_per_atom": 82}, "notes_on_the_results": {"notes": ["By their coarse meshes of k-points, the list's energies can be several meV off.", "This is the lowest state found from 12 collinear starts. The list's distances and energies, per Mn, are from rougher runs with fewer k-points, on the structure relaxed from parallel spins. With the two compared states relaxed and with the full k-points, the best other state of short period lies 31 meV per Mn higher. An order that turns over less often, as with two layers up and two down, lies closer to parallel spins, at +19.4 meV per Mn with the full k-points, but isn't counted as the best other state. The list leaves out the state without moments, which lies at +732.", "It isn't a half-metal: the minority spin has a gap of 1.13 eV, but the Fermi level lies 0.23 eV below it."]}}